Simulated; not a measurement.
{"formula": "SrCrIrO6", "space_group": "P312", "property": "electronic permittivity and Born charges", "method": {"name": "HSE06 perturbation theory, with the ions held, on the structure from r²SCAN, in its magnetic order and averaged over that order's domains", "program": "dft", "known_error": "In our tests of HSE06 on 15 magnetic insulators, beside four in which it gave no value or didn't finish, the electronic permittivity was typically 6% from the measured one, and no crystal's mean error was much over 10%, except in two compounds of Eu, whose values were 20 and 51% too high, but no tested crystal had a moment on a 4d or 5d metal."}, "notes": ["The indices and the reflectance, at normal incidence, hold well below the gap and above the vibrations, and the polarisability is by Clausius and Mossotti's relation. A single permittivity is a mean over directions, and the single index and the reflectance follow from the mean electronic permittivity. The principal indices are listed lowest first, and the birefringence is their spread.", "Tensors have x along a and y in the plane of a and b, and a Born tensor is that of the atom at its site's listed position, with a row for each direction of the field.", "The structure's stability wasn't tested in HSE06.", "The values leave out spin–orbit coupling.", "The remaining notes are on the crystal's structure and ground state.", "The magnetic orders were compared without spin–orbit coupling, which is strong on Ir, and can change which is lowest.", "r²SCAN can choose the wrong magnetic order, or give one to a crystal that really has none."], "caution": "Some of these results are doubtful; see the notes after them.", "structure": {"cell": {"a": 5.106, "c": 5.336}, "sites": [["Sr", "1a", 0, 0, 0], ["Cr", "1d", "1/3", "2/3", 0.5], ["Ir", "1f", "2/3", "1/3", 0.5], ["O", "6l", 0.3767, -0.005, 0.6964]], "relaxed_in": "r²SCAN", "starting_structure": "a calculated one from the Alexandria database"}, "values": {"electronic_permittivity": 6.4, "refractive_index": 2.53, "principal_refractive_indices": [1.889, 2.796, 2.796], "birefringence": 0.906, "reflectance_below_the_gap": 0.188, "electronic_polarisability_Å3_per_formula_unit": 18.5, "electronic_permittivity_tensor": [[7.82, 0, 0], [0, 7.82, 0], [0, 0, 3.57]], "born_charges_e": [{"site": "Sr", "mean": 2.87, "tensor": [[2.42, 0, 0], [0, 2.42, 0], [0, 0, 3.78]]}, {"site": "Cr", "mean": 5.13, "tensor": [[7.05, 0, 0], [0, 7.05, 0], [0, 0, 1.29]]}, {"site": "Ir", "mean": 5.67, "tensor": [[6.95, 0, 0], [0, 6.95, 0], [0, 0, 3.12]]}, {"site": "O", "mean": -2.28, "tensor": [[-1.35, 0.37, 0.49], [-0.1, -4.12, 0.21], [0.54, 0.26, -1.36]]}]}, "ground_state": {"method": "r²SCAN", "program": "dft", "energy_above_hull_meV_per_atom": 193, "magnetic_order": "antiferromagnetic"}, "notes_on_the_results": {"notes": ["For one entry of the Born tensor of the site Cr, r²SCAN+U, on its own structure, gives 4.36 e and HSE06 gives 7.05 e. So large a difference is rare in our runs, and either calculation's Born charges may be far off, as may any figure that rests on them.", "Where the gap without exact exchange is narrow or closed, as it is here, HSE06's electronic permittivity can be far off.", "The remaining notes are on the crystal's structure and ground state.", "In its magnetic order, a distortion strains the crystal by up to 1.3% and shifts atoms by up to 0.05 Å, which is averaged out in the structure that is given.", "The ground state's band edges weren't searched for again with spin–orbit coupling, so its gap with that may be too wide.", "Without a U, the gap in r²SCAN of a compound with moments on an open d shell can be several times too narrow."]}, "run_times": {"this_property": ["HSE06 single point (36 atoms, 15 k-points, spin-polarised): 4.1 min on 16 vCPUs (Intel Xeon).", "HSE06 DFPT permittivity and Born charges with their ground state (36 atoms, 15 k-points, further k-points of its own for the field's response, spin-polarised): 16 min on 32 vCPUs (Intel Xeon).", "Together these used 9.6 vCPU-hours."]}}